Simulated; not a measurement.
{"material": "amorphous Al₇₃La₁₆Ti₁₁ oxide", "nominal_atomic_percent": {"Al": 28.57, "La": 6.26, "O": 60.86, "Ti": 4.31}, "how_its_cells_were_made": "The learned potential PET-MAD-S 1.6 cooled 6 melts of about 98 atoms (starting temperature 3000 to 3300 K) at 65 to 73 K/ps, with its pressure corrected to DFT's, to 45% of their starting temperature, and then to 300 K in a few ps. VASP, in r²SCAN+rVV10 without spin, then relaxed each glass's atoms and volume at 0 K. Springs kept the hot anions from pairing. So fast a quench leaves more disorder than a real glass has, and the composition may really crystallise or unmix.", "cell": "Number 1 of 6. One cell's values scatter about the glass's.", "atoms_in_the_cell": {"Al": 28, "La": 6, "O": 59, "Ti": 4}, "structure": {"method": "A learned potential's quench, last relaxed in r²SCAN+rVV10 by our DFT code.", "cubic_cell_side_angstrom": 10.5, "positions_angstrom": {"Al": [[7.42, 8.3, 1.23], [4.15, 0.2, 7.02], [7.24, 1.91, 4.1], [4.75, 3.72, 3.94], [2.98, 1.23, 2.67], [2.87, 5.53, 5.9], [8.58, 7.23, 4.02], [6.94, 5.31, 2.06], [5.1, 6.86, 0.02], [1.03, 8.15, 4.91], [8.54, 3.68, 0.38], [10.24, 2.09, 4.03], [3.19, 4.96, 8.96], [0.12, 5.52, 6.28], [1.56, 0.44, 5.62], [6.68, 9.52, 3.85], [4.37, 9.1, 1.71], [5.6, 3.69, 9.67], [3.88, 8.33, 4.59], [8.4, 0.69, 1.63], [5.68, 2.76, 1.67], [10.14, 10.14, 9.49], [5.83, 9.46, 9.38], [7.88, 1.44, 9.08], [8.08, 4.39, 8.05], [9.86, 6.21, 1.44], [0.41, 5.21, 9.59], [2.36, 6.45, 1.22]], "La": [[5.81, 6.97, 6.87], [0.66, 9.52, 2.12], [8.85, 9.72, 6.39], [0.53, 2.73, 7.51], [1.77, 7.99, 8.19], [2.94, 1.31, 9.85]], "O": [[5.0, 9.07, 3.38], [3.74, 7.55, 1.07], [2.53, 1.03, 6.98], [6.78, 3.99, 0.5], [2.05, 2.15, 1.45], [2.07, 6.18, 9.94], [5.71, 9.33, 0.64], [7.22, 0.36, 4.85], [4.09, 6.66, 5.07], [0.41, 4.64, 0.88], [4.9, 2.34, 0.15], [2.32, 8.53, 3.82], [9.94, 8.48, 4.3], [9.5, 0.96, 8.44], [1.81, 3.81, 9.16], [4.22, 9.21, 6.1], [7.73, 8.35, 10.0], [9.4, 3.99, 9.32], [5.51, 4.36, 2.52], [7.0, 0.04, 8.64], [1.46, 4.34, 6.17], [4.36, 2.24, 3.02], [9.71, 0.98, 2.81], [5.24, 7.79, 9.02], [7.28, 8.19, 4.76], [9.24, 4.16, 6.69], [7.55, 9.71, 2.33], [3.34, 6.03, 7.56], [0.13, 6.07, 7.97], [0.72, 3.45, 3.58], [9.38, 5.95, 5.05], [1.07, 9.36, 6.2], [6.25, 3.17, 4.78], [7.46, 5.84, 8.77], [9.79, 6.55, 10.23], [10.0, 8.75, 8.43], [7.89, 7.9, 7.25], [4.01, 4.07, 5.49], [7.34, 5.69, 3.83], [5.23, 1.5, 6.55], [4.32, 10.29, 8.73], [4.62, 5.22, 10.03], [0.01, 1.32, 5.61], [1.37, 10.06, 9.78], [1.42, 6.73, 5.78], [9.46, 10.09, 0.6], [8.37, 1.9, 0.24], [8.67, 2.92, 4.37], [8.72, 7.39, 2.21], [6.37, 6.8, 1.25], [8.66, 4.83, 1.73], [2.79, 5.04, 2.2], [1.94, 0.75, 3.96], [7.0, 1.78, 2.38], [4.41, 3.59, 8.24], [7.01, 2.96, 8.52], [6.78, 4.69, 6.59], [3.18, 10.36, 1.59], [0.87, 7.13, 1.86]], "Ti": [[5.33, 3.23, 6.66], [8.01, 4.53, 5.1], [8.65, 7.32, 8.89], [1.51, 3.8, 2.04]]}}, "density": {"method": "The volume that VASP's r²SCAN+rVV10 gave after the learned potential's quench.", "known_error": "It was 4% from the measured density (root mean square) in 45 oxide glasses and dense films.", "g_per_cm3": 3.91}, "thermal_conductivity": {"method": "Calculated by the harmonic theory of Allen and Feldman, in r²SCAN+rVV10 without spin, by our plane-wave PAW DFT code. That relaxed the cell's atoms again at its volume, to 0.003 eV/Å, and found its force constants by perturbation theory, at 500 eV and Γ. They were interpolated to 4×4×4 wavevectors, with the long-ranged forces of the Born charges. A mode's diffusivity sums its couplings to the others by the heat flux, and we gave that sum's delta function a Gaussian's standard deviation of 1.4 meV, which is four spacings of the lower half of the modes. The modes have Bose–Einstein statistics, and the structure is frozen at every temperature. Anharmonicity, the long free paths of sound waves, any electrons' heat and a film's interfaces are left out.", "known_error": "It usually reads low, and it failed its check on films. For about 55 bulk oxide glasses at room temperature, it gave a median 0.8 of the measured value, and 0.65 to 1.1 for eight in ten. About a quarter of those were measured as diffusivities, which we multiplied by our own heat capacities. For 19 oxide and nitride films the median was 0.8 too, but that range was 0.5 to 1.6, and it predicted the changes between one laboratory's films no better than assuming none. In–Zn and In–Ga–Zn oxides read 0.45 to 0.75, and no oxide of Hf or Zr could be checked. Other temperatures are nearly unchecked, and the cold values can be much lower still, as Si₃N₄'s was at 100 K.", "at_300_k_w_per_m_k": 1.12, "along_x_y_and_z_at_300_k_w_per_m_k": [1.15, 1.14, 1.07], "by_temperature_w_per_m_k": {"100 K": 0.451, "150 K": 0.698, "200 K": 0.884, "250 K": 1.02, "300 K": 1.12, "400 K": 1.25, "500 K": 1.32, "600 K": 1.37}}, "dielectric_response": {"method": "Perturbation theory in r²SCAN+rVV10 by our DFT code, on a shifted 2×2×2 mesh, with the ions' part from the harmonic modes at Γ. One soft mode can dominate that part in a cell.", "known_error": "These weren't themselves checked against measurements. In 356 oxide cells both constants were a median 2% above those of a method in VASP, whose static constant erred by about 25% against measured oxides. That one was 1.6 to 1.8 times too high for five of nine films with much La or Zr, and only 0.4 to 0.6 of the four highest measured constants, those of Nb₂O₅, SrTa₂O₆, LaLuO₃ and a bismuth borate.", "electronic_dielectric_constant": 3.28, "static_dielectric_constant": 12.6, "mean_born_charges_e": {"Al": 2.8, "La": 4.01, "O": -2.01, "Ti": 4.0}}, "run_times": ["r²SCAN+rVV10 relaxation, perturbation theory with a field and Allen–Feldman sums in our DFT code (97 atoms): 392 s on 16 vCPUs (AMD EPYC)."]}